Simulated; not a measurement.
{"formula": "LiLa4AuO8", "space_group": "Cmmm", "property": "Seebeck coefficient against doping and temperature", "of": {"carriers": "holes"}, "method": {"name": "Boltzmann equation at a constant relaxation time, on HSE06's bands with spin–orbit coupling, as our own script fitted them to its levels and r²SCAN's", "program": "The DFT code and BoltzTraP2 26.3.1", "known_error": "In our only tests with gaps over 1 eV in r²SCAN, on three oxides and TiCoSb, whose gaps reach 2.2 eV, it fell short of all 14 measured coefficients, typically by a third."}, "notes": ["BoltzTraP2 interpolated the bands from 126 k-points that symmetry leaves distinct, and misses further points near the edges by about 1 meV.", "Each mass is that of one parabolic band with as many holes and the same conductivity or Seebeck coefficient.", "The values without an axis are for grains of all orientations side by side.", "While one sign of carrier conducts, the coefficient depends on how the relaxation time changes with energy, and not on its length. The second set of values has scattering in proportion to the density of states, which in doped crystals missed measurements by more, nearly always falling short, and sometimes had the wrong sign.", "Doping only moves the Fermi level in the static crystal's bands, which is crude at 10²¹ per cm³. Phonon drag and polarons are left out, and whether the crystal can be so doped or so heated isn't calculated.", "The remaining notes are on the crystal's structure and ground state.", "In our tests on compounds of Rh, Ir, Pd, Pt or Au with oxygen or a halogen, the gap in r²SCAN was typically 30 to 50% narrower than HSE06's, which may itself be too wide."], "caution": "Some of these results are doubtful; see the notes after them.", "structure": {"cell": {"a": 5.753, "b": 12.485, "c": 5.753}, "sites": [["Li", "2a", 0, 0, 0], ["La", "4i", 0, 0.351, 0], ["La", "4j", 0, 0.1496, 0.5], ["Au", "2c", 0.5, 0, 0.5], ["O", "8m", 0.25, 0.25, 0.2493], ["O", "8o", 0.2525, 0, 0.2526]], "relaxed_in": "r²SCAN", "starting_structure": "a measured one from the Crystallography Open Database"}, "values": {"net_doping_per_cm3": [1e+18, 1e+19, 1e+20, 1e+21], "seebeck_coefficient_microvolt_per_K": {"300 K": [740, 541, 344, 155], "600 K": [810, 612, 414, 218], "900 K": [846, 647, 449, 251]}, "seebeck_coefficient_with_scattering_by_density_of_states_microvolt_per_K": {"300 K": [711, 513, 316, 132], "600 K": [783, 585, 387, 192], "900 K": [817, 619, 420, 223]}, "seebeck_coefficient_by_axis_microvolt_per_K": {"a": {"300 K": [733, 535, 337, 151], "600 K": [811, 612, 414, 220], "900 K": [847, 649, 450, 253]}, "b": {"300 K": [748, 550, 354, 184], "600 K": [851, 652, 454, 260], "900 K": [881, 683, 484, 285]}, "c": {"300 K": [747, 548, 350, 155], "600 K": [803, 604, 406, 207], "900 K": [835, 637, 438, 240]}}, "conductivity_over_relaxation_time_1e18_per_ohm_m_s": {"300 K": [0.0053, 0.053, 0.52, 5.1], "600 K": [0.0047, 0.047, 0.47, 4.6], "900 K": [0.0042, 0.042, 0.42, 4.0]}, "conductivity_over_relaxation_time_by_axis_1e18_per_ohm_m_s": {"a": {"300 K": [0.0081, 0.081, 0.8, 7.5], "600 K": [0.0071, 0.071, 0.71, 6.9], "900 K": [0.0063, 0.063, 0.62, 6.1]}, "b": {"300 K": [0.001, 0.01, 0.1, 0.97], "600 K": [0.0011, 0.011, 0.11, 1.2], "900 K": [0.0012, 0.012, 0.12, 1.2]}, "c": {"300 K": [0.0067, 0.067, 0.67, 6.7], "600 K": [0.006, 0.06, 0.6, 5.8], "900 K": [0.005, 0.05, 0.5, 4.8]}}, "fermi_level_below_the_valence_band_top_eV": {"300 K": [-0.17, -0.11, -0.04, 0.03], "600 K": [-0.38, -0.26, -0.14, -0.01], "900 K": [-0.61, -0.43, -0.25, -0.06]}, "conductivity_mass_in_electron_masses": {"300 K": [5.3, 5.3, 5.4, 5.6], "600 K": [5.9, 5.9, 6.0, 6.1], "900 K": [6.8, 6.8, 6.8, 7.0]}, "seebeck_mass_in_electron_masses": {"300 K": [6.7, 6.7, 6.7, 6.4], "600 K": [5.8, 5.8, 5.8, 5.6], "900 K": [5.1, 5.1, 5.1, 4.9]}, "highest_power_factor_over_relaxation_time_1e10_W_per_m_K2_s": {"300 K": 12, "600 K": 22, "900 K": 25}, "doping_at_that_power_factor_per_cm3": {"300 K": 1e+21, "600 K": 1e+21, "900 K": 1e+21}, "seebeck_coefficient_at_that_power_factor_microvolt_per_K": {"300 K": 155, "600 K": 218, "900 K": 251}, "gap_of_these_bands_eV": 3.39}, "ground_state": {"method": "r²SCAN", "program": "dft", "energy_above_hull_meV_per_atom": 0, "magnetic_order": "none"}, "notes_on_the_results": {"notes": ["The holes are so heavy that they may hop rather than move in bands, which the calculation assumes.", "The bands are r²SCAN's, corrected by a fit to HSE06's own levels at 38 k-points. Near the edges the fit misses a point that is left out of it by about 6 meV, on average.", "The bands have a gap of 3.39 eV, against a gap of 2.14 eV in r²SCAN with spin–orbit coupling. HSE06 places f bands only roughly, so these results would be unreliable if the narrow f bands of La lay near a band edge, which this calculation doesn't tell.", "Within 0.3 eV of their top, the valence bands have maxima at the zone-boundary point k = (0.5, 0.5, 0.5) (one valley), at a point near k = (0.54, 0.01, 0) (2 valleys, 0.08 eV lower), at the zone-boundary point k = (0, 0, 0.5) (one valley, 0.10 eV lower), at the zone-boundary point k = (0.5, 0.5, 0) (2 valleys, 0.19 eV lower) and further off at other points. Here k is in the reciprocal axes of the conventional cell. Valleys with a barrier of under 15 meV between them count as one.", "The highest power factor is sought among the dopings of 10¹⁷ to 10²¹ per cm³ that give the coefficient the carriers' own sign, and leave the Fermi level within 0.5 eV of the gap. At 300, 600 and 900 K it is still rising at one of those limits."]}, "run_times": {"this_property": ["r²SCAN+SOC single point with band energies, 4 runs (14 atoms, 48 k-points): from 11 s (bands at 8 k-points) to 29 s (bands at 74 k-points) on 16 vCPUs (AMD EPYC), summing to 86 s.", "Gaussian-process model of a hybrid's correction to the bands, 3 runs: 1 to 2 s each on 4 vCPUs (AMD EPYC), summing to 4 s.", "HSE06+SOC single point with band energies, 2 runs (14 atoms, 3×3×3 k-mesh, light settings): 71 s (bands at 12 k-points) and 75 s (bands at 18 k-points) on 16 vCPUs (AMD EPYC).", "BoltzTraP2, band interpolation and Boltzmann transport (14 atoms, 14 bands, 126 irreducible k-points): 4 s on 4 vCPUs (AMD EPYC).", "BoltzTraP2, band interpolation and search for valleys (14 atoms, 14 bands, 126 irreducible k-points): 2 s on 4 vCPUs (AMD EPYC).", "Together these used 63 vCPU-minutes."]}}